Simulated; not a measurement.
{"formula": "K3Sr3GaSb4", "space_group": "P6_3mc", "property": "Mössbauer parameters", "of": {"nucleus": "121Sb"}, "method": {"name": "r²SCAN+rVV10", "program": "dft", "known_error": "In our tests its isomer shifts missed 16 measured ones by 0.5 mm/s on average, and its quadrupole couplings missed 83 measured ones of various elements, three of them Sb's, by 10% in the median."}, "notes": ["The parameters are for atoms at rest. Velocities are for the γ ray of 37.13 keV. The coupling is eQVzz, for the ground level's tabulated quadrupole moment Q of −543 mb (Stone, IAEA, INDC(NDS)-0833, 2021). A site's number counts its element's sites in the structure's order.", "The isomer shift is against InSb, from the density at the nucleus by a straight line that is fitted to the measured shifts of 16 sites. In our tests that line put InSb itself at +0.47 mm/s, and not at zero. How well it ranks similar crystals hasn't been tested.", "Spin–orbit coupling is left out, which can move the gradients at and beside Sb. In our tests it moved some heavy elements' by next to nothing, and Bi's in Bi₂Se₃ by over half.", "The remaining notes are on the crystal's structure and ground state.", "Without spin–orbit coupling, a narrow gap in r²SCAN+rVV10 of a compound of Sb, Te, Hg or Tl can be too wide as well as too narrow."], "structure": {"cell": {"a": 10.755, "c": 7.925}, "sites": [["K", "6c", 0.1383, 0.8617, 0], ["Sr", "6c", 0.481, 0.519, 0.3041], ["Ga", "2b", "1/3", "2/3", 0.6875], ["Sb", "2b", "1/3", "2/3", 0.0339], ["Sb", "6c", 0.1976, 0.8024, 0.576]], "relaxed_in": "r²SCAN+rVV10", "starting_structure": "a guess, made by putting other elements into another crystal's structure, and relaxing or resizing it with learned potentials"}, "values": {"sites": {"Sb1": {"isomer_shift_mm_per_s": 0.98, "quadrupole_coupling_mm_per_s": -5.99, "Vzz_1e21_V_per_m2": 13.7, "asymmetry": 0, "Vzz_axis": "along c (towards a neighbouring Ga)"}, "Sb2": {"isomer_shift_mm_per_s": 1.05, "quadrupole_coupling_mm_per_s": -8.0, "Vzz_1e21_V_per_m2": 18.2, "asymmetry": 0.08, "Vzz_axis": "towards a neighbouring Ga"}}, "mean_isomer_shift_mm_per_s": 1.03}, "ground_state": {"method": "r²SCAN+rVV10", "program": "dft", "energy_above_hull_meV_per_atom": 3, "magnetic_order": "none"}, "notes_on_the_results": {"notes": ["By Löwdin's projections, Sb1's valence shell holds 1.54 s and 4.05 p electrons, of which the p orbital along the axis of Vzz holds 1.17 electrons, and the two across it 1.44 each on average; Sb2's valence shell holds 1.55 s and 4.17 p electrons, of which the p orbital along the axis of Vzz holds 1.20 electrons, and the two across it 1.48 each on average. These counts move charge from anions to cations, so they compare only between sites with like neighbours, and to about 0.03 electron. In our tests such counts followed large changes of a gradient, but not always those of about 10%. In a few test crystals an s electron was worth about −19 mm/s of shift, and a p electron +1."]}, "run_times": {"this_property": ["r²SCAN+rVV10 single point with electric field gradients (22 atoms, 80 k-points): 28 s on 16 vCPUs (Intel Xeon).", "r²SCAN+rVV10 single point (22 atoms, 80 k-points): 38 s on 16 vCPUs (Intel Xeon).", "Together these used 18 vCPU-minutes."]}}